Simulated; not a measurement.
{"formula": "Mg3Ru2PtSn3", "space_group": "P-62m", "property": "Mössbauer parameters", "of": {"nucleus": "119Sn"}, "method": {"name": "r²SCAN", "program": "dft", "known_error": "In our tests its isomer shifts missed 27 measured ones by 0.12 mm/s on average, and its splittings were typically a quarter off, and too large for tin(II)."}, "notes": ["The parameters are for atoms at rest. Velocities are for the γ ray of 23.87 keV. The splitting has the sign of eQVzz, for the excited level's tabulated quadrupole moment Q of −132 mb (Stone, IAEA, INDC(NDS)-0833, 2021).", "The isomer shift is against CaSnO₃ or SnO₂, from the density at the nucleus by a straight line that is fitted to the measured shifts of 27 sites. How well it ranks similar crystals hasn't been tested.", "Spin–orbit coupling is left out, which can move the gradients at and beside Pt and Sn. In our tests it moved some heavy elements' by next to nothing, and Bi's in Bi₂Se₃ by over half."], "values": {"sites": {"Sn": {"isomer_shift_mm_per_s": 1.62, "quadrupole_splitting_mm_per_s": -0.82, "Vzz_1e21_V_per_m2": 9.66, "asymmetry": 0.41, "Vzz_axis": "along c"}}}, "structure": {"cell": {"a": 7.468, "c": 3.303}, "sites": [["Mg", "3f", 0.2738, 0, 0], ["Ru", "2c", "1/3", "2/3", 0], ["Pt", "1b", 0, 0, 0.5], ["Sn", "3g", 0.6167, 0, 0.5]], "relaxed_in": "r²SCAN", "starting_structure": "a calculated one from the Alexandria database"}, "ground_state": {"method": "r²SCAN", "program": "dft", "energy_above_hull_meV_per_atom": 80, "magnetic_order": "none"}, "notes_on_the_results": {"notes": ["By Löwdin's projections, Sn's valence shell holds 1.48 s and 3.12 p electrons, of which the p orbital along the axis of Vzz holds 0.91 electrons, and the two across it 1.10 each on average. These counts move charge from anions to cations, so they compare only between sites with like neighbours, and to about 0.03 electron. In our tests an imbalance of under 0.2 electron followed the gradient poorly. In a few test crystals an s electron was worth about +3.6 mm/s of shift, and a p electron −0.4."]}, "run_times": {"this_property": ["r²SCAN single point with electric field gradients (9 atoms, 3,025 k-points): 19 s on 16 vCPUs (AMD EPYC).", "r²SCAN single point with electric field gradients (9 atoms, 1,539 k-points): 32 s on 4 vCPUs (AMD EPYC).", "r²SCAN single point (9 atoms, 735 k-points): 28 s on 4 vCPUs (AMD EPYC).", "Together these used 9.1 vCPU-minutes."]}}